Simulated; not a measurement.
{"formula": "Ba2TaS4", "space_group": "I4/mmm", "property": "orbital make-up of the electronic states", "method": {"name": "r²SCAN+rVV10, with Löwdin's projections of the states", "program": "our DFT code", "known_error": "In our tests on 61 crystals, our DFT code and VASP agreed within 0.05 eV on a centre and 1 point on a share nine times in ten, but another choice of orbitals often changes a share by 10 to 60% of itself, and typically moves a centre by 0.1 eV, or by 0.3 for an early metal's d and 0.7 for a metal's p."}, "notes": ["Our DFT code projects the states on free atoms' orbitals, made orthogonal by Löwdin's method, and our own script averages over energy, so counts and shares are approximate.", "A shell's centre is the mean energy of the middle 80% of its filled states, over all its element's atoms, and its marks are the means around their 10% and 90% points. Its count includes its share of the bonds, so a formally empty shell has one too.", "Energies are from the Fermi level, and states are counted down to −17 eV. A shell may have gaps between its marks, so its centre is a mean and needn't be a level. Weight in a distant band can pull a mark far out, and the centre too.", "Densities of states are of both spins, and are converged to about 5%, except beside narrow peaks and in dips. Those at the Fermi level are averaged over about 0.1 eV, so beside a steep edge they take in its tail.", "The rest of the states lies in shells that aren't named, such as most elements' outer s, or in no orbital, as between the atoms. Most metals' empty p shells aren't projected on, so their neighbours' counts and shares take in part of that weight.", "The empty d shell of Ba is projected on for the shares, and not for the counts.", "The d shell of Ba is wide enough to take in part of the neighbours' states, so its weight at the Fermi level can be too high.", "These states are calculated without spin–orbit coupling, which would split Ba 5p and Ta 5d."], "caution": "The crystal's structure or ground state is in some doubt; see the notes after the results.", "values": {"filled_shells": {"Ba 5p": {"electrons_per_atom": 6.0, "centre_eV": -13.65, "lower_mark_eV": -14.4, "upper_mark_eV": -12.7}, "Ta 5d": {"electrons_per_atom": 3.8, "centre_eV": null, "lower_mark_eV": null, "upper_mark_eV": -0.4}, "S 3p": {"electrons_per_atom": 5.0, "centre_eV": -3.66, "lower_mark_eV": -5.9, "upper_mark_eV": -2.1}}, "states_at_the_fermi_level_per_eV_per_atom": 0.28, "mean_states_per_eV_per_atom_in_ranges_from_the_fermi_level": {"−1.5 to 0 eV": 0.095, "−0.3 to 0 eV": 0.32, "0 to 0.3 eV": 0.25, "0 to 1.5 eV": 0.39}, "shares_at_the_fermi_level_percent": {"Ta 5d": 65, "S 3p": 21, "Ba 5d": 9, "the rest": 5}, "states_at_the_fermi_level_per_eV_per_atom_of_its_element": {"Ba 5d": 0.092, "Ta 5d": 1.25, "S 3p": 0.1}}, "structure": {"cell": {"a": 4.781, "c": 15.737}, "sites": [["Ba", "4e", 0, 0, 0.357], ["Ta", "2a", 0, 0, 0], ["S", "4c", 0, 0.5, 0], ["S", "4e", 0, 0, 0.1613]], "relaxed_in": "r²SCAN+rVV10", "starting_structure": "a calculated one from the Alexandria database"}, "ground_state": {"method": "r²SCAN+rVV10", "program": "our DFT code", "energy_above_hull_meV_per_atom": 29, "magnetic_order": "antiferromagnetic"}, "notes_on_the_results": {"notes": ["Part of Ta 5d lies far down, among the s bands, which pull its lower mark down to −11.3 eV, and can pull its centre too, which comes out at −4.68 eV, so neither is given as a value.", "Within 1.5 eV of the Fermi level the density of states, per eV and atom and averaged over about 0.1 eV, is highest (0.51) at +0.40 eV. Within 1.5 eV of the Fermi level it is lowest (0.008) at the lower end of that range.", "The remaining notes are on the crystal's structure and ground state.", "Only some starts reach its moments, and DFT often gives such a metal moments that the real one lacks, so this one's may not be real."]}, "run_times": {"this_property": ["Our DFT code, r²SCAN+rVV10 single point with density of states, 2 runs (14 atoms, 192 k-points, 980-point k-mesh for the density of states, spin-polarised): 65 to 68 s each on 16 vCPUs (AMD EPYC).", "Of these, the runs added for the analysis of the shells (methods run: r²SCAN+rVV10) used 18 vCPU-minutes.", "Of these, the runs added for the analysis of the Fermi level (methods run: r²SCAN+rVV10) used 17 vCPU-minutes.", "A calculation may also rest on runs that weren't added for it."]}}